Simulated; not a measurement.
{"material": "amorphous SiO₂/largely crystalline HfO₂ with an oxide layer of 50% Ga and 50% In, at 10.9×10¹⁴ cations/cm²", "family": "thinner and thicker dipole layers between amorphous silica and largely crystalline hafnia", "design": {"dopant": "In", "codopant": "Ga", "share": 50, "cations": 12}, "added_cations_1e14_per_cm2": {"Ga": 5.44, "In": 5.44}, "method": "Learned potentials made this structure. NEP89 quenched the two films, and PET-MAD relaxed them, and then, with every mass set to 25 u, melted the middle of the stack at 5000 K, held it at 3200 K for 4.5 ps, cooled it to 1400 K in 9 ps and then to 100 K, and relaxed it. r²SCAN at 500 eV (PAW, Γ point, dipole correction) then relaxed it for up to 12 steps, towards 0.12 eV/Å. Atoms tagged 0 stayed where the potentials put them, and those tagged 2 moved as one body. The undoped stacks' and crystalline oxides' values were calculated beforehand in the DFT code, with the same PAW files. A threshold shift is the vacuum step of a blank, which is the same stack with a layer of HfO₂, less this stack's. The blank's layer has as many cations as this one. What HSE06 adds to the blank is taken from a blank with eight. No cell was tested for whether bonds still join the silica to the hafnia.", "check_against_measurements": "At this dose the method failed its check. With La, Al and Y, mean shifts from the blank were 0.37 V off, where predicting no shift gives 0.29, though the three came out in the measured order. From the stack with no layer, which wasn't the check's zero, they were 0.20 V off. The measured values were interpolated or scaled from other doses, and the other elements and quantities are unchecked at this one. No measured shift was compared for Ga. No measured shift was compared for In.", "limits": "There is no silicon channel, gate metal or fixed charge, and the layer was put at the interface by hand. The potentials have no explicit long-range electrostatics. PET-MAD's energies favour large dipoles more than r²SCAN's do, so it probably exaggerates differences between layers. The slab's free faces can set its gap. The melt's height is fixed by an assumed volume for each oxide, which the added thickness mostly repeats.", "note": "This is one small glass. Its step scatters from glass to glass by 0.6 to 1.2 V, depending on the layer, so only the mean of many is a prediction. A state's shares are as the DFT code divides it among the atoms, and another division would give other shares.", "zero_of_the_shifts": "The blank only adds HfO₂ to HfO₂, which should shift nothing, yet its vacuum step lies 0.41 ± 0.05 V from that of the stack with no layer, for an unknown cause. So the zero of these shifts is unsure by about that much, and those from the blank were mostly more negative than the measured ones. This layer's mean shift is negative from the blank and positive from the stack with no layer, so the calculation doesn't show which way it moves a threshold.", "threshold_shift_of_all_cells_V": {"mean": -0.045, "standard_error": 0.074, "cells": 126, "mean_from_the_stack_with_no_layer": 0.359}, "r2SCAN": {"vacuum_step_hafnia_less_silica_eV": -1.21, "slab_gap_eV": 2.512, "highest_filled_state_shares": {"O": 0.95, "Si": 0.0, "Hf": 0.04, "In": 0.0, "Ga": 0.0}, "lowest_empty_state_shares": {"O": 0.55, "Si": 0.03, "Hf": 0.03, "In": 0.34, "Ga": 0.06}, "threshold_shift_V": -0.674, "largest_force_left_eV_per_angstrom": 0.076, "dopants": {"Ga": {"effective_coordination_number": 4.2, "oxygen_bond_angstrom": 1.883, "share_of_its_oxygens_on_Si": 0.37, "share_of_its_oxygens_on_Hf": 0.42}, "In": {"effective_coordination_number": 4.28, "oxygen_bond_angstrom": 2.108, "share_of_its_oxygens_on_Si": 0.41, "share_of_its_oxygens_on_Hf": 0.36}}, "Si_O_Si_bridges": 41, "oxygens_on_one_Si": 14, "O_O_bonds": 0}, "structure_from_the_learned_potentials": {"cell_angstrom": [10.5, 10.5, 30.0], "elements": "O O O Si O O O Si Si Si O O O O Si O O O O O O O O O O Si Si O O O Si Si O Si O O Si O O O Si Si Si O Si O O Si O O O O O O O O Si O Si O O Si Si O Si O Si Si O Si O O O Hf O O Hf O O Hf O O O Hf O O Hf Hf Hf O O Hf Hf O O O Hf Hf O O O O O O O Hf O Hf Hf Hf O O O O O O O Hf O O Hf O O Hf O Hf O O O Hf Hf O Hf O O O O O O O O Hf Hf O O In O In Ga O Ga O O O O In Ga In O O In Ga O O O O O Ga Ga O O O O In", "tags": "100111011010110110000010100110101110001000001010011100100010110000110111221221111112122221112211212222122111121212221111221121111111212112222121111111111111111111111111111111", "positions_angstrom": [[1.125, 0.037, 11.532], [8.244, 7.063, 5.089], [1.873, 1.411, 6.908], [2.092, 4.512, 10.702], [2.038, 4.769, 12.328], [2.192, 5.976, 10.025], [1.326, 9.439, 7.177], [6.857, 6.437, 10.639], [10.132, 2.807, 9.522], [7.905, 9.722, 8.384], [4.899, 3.432, 12.609], [9.821, 8.393, 6.367], [6.758, 5.121, 11.608], [10.195, 1.641, 12.819], [4.308, 3.884, 6.297], [1.15, 2.979, 14.777], [5.858, 3.208, 9.999], [9.495, 9.501, 8.714], [7.973, 9.884, 5.173], [5.726, 4.216, 5.574], [7.394, 2.097, 5.441], [3.8, 10.243, 7.402], [3.941, 1.547, 14.188], [7.485, 3.846, 7.49], [7.306, 5.919, 9.17], [7.238, 3.66, 5.877], [0.405, 1.994, 6.657], [0.992, 3.462, 10.149], [7.116, 2.459, 12.248], [1.698, 5.361, 7.644], [4.91, 8.285, 11.948], [2.68, 9.256, 8.025], [3.511, 3.855, 10.404], [2.16, 9.357, 11.117], [9.648, 1.524, 10.355], [7.784, 0.582, 7.503], [1.443, 4.853, 6.113], [3.001, 4.612, 5.603], [3.69, 4.768, 15.054], [8.394, 4.509, 5.099], [8.338, 4.94, 8.348], [3.43, 1.327, 7.297], [1.965, 6.646, 8.583], [0.536, 7.417, 8.64], [7.626, 9.134, 11.282], [4.382, 4.26, 7.901], [9.161, 4.11, 9.461], [0.031, 8.687, 7.77], [7.431, 8.528, 7.345], [2.344, 9.622, 9.537], [3.738, 9.371, 11.636], [6.272, 9.182, 12.243], [0.649, 3.451, 6.02], [0.347, 5.81, 5.31], [7.161, 9.716, 9.811], [4.195, 2.248, 6.21], [9.213, 5.822, 5.625], [9.158, 5.789, 7.252], [6.18, 3.606, 11.552], [9.852, 1.128, 5.777], [6.689, 7.371, 17.317], [0.774, 1.886, 15.899], [8.248, 0.815, 5.949], [3.086, 7.684, 7.964], [8.273, 8.459, 5.93], [10.147, 2.132, 8.052], [7.852, 7.03, 16.218], [4.432, 3.307, 9.221], [3.798, 1.894, 8.77], [10.105, 0.609, 11.619], [2.126, 1.166, 16.432], [1.523, 7.984, 11.58], [9.219, 1.071, 22.636], [5.295, 9.907, 23.336], [7.52, 9.305, 21.883], [4.021, 2.765, 24.534], [5.494, 6.228, 23.024], [5.117, 2.019, 16.896], [9.65, 7.932, 22.247], [2.455, 4.098, 20.891], [0.055, 2.768, 17.138], [9.908, 5.819, 20.956], [9.727, 4.289, 18.891], [2.915, 7.79, 24.28], [9.77, 9.986, 20.637], [1.127, 4.441, 22.841], [5.388, 2.695, 22.994], [7.848, 1.028, 24.172], [0.457, 6.437, 22.824], [6.808, 1.182, 14.556], [4.897, 6.361, 20.809], [7.638, 0.39, 20.643], [2.674, 4.444, 24.143], [3.476, 9.745, 24.729], [0.83, 2.91, 20.985], [7.752, 6.241, 19.498], [0.056, 2.639, 23.101], [3.407, 0.559, 20.402], [6.094, 8.176, 23.825], [6.943, 6.015, 24.521], [3.881, 4.348, 22.498], [6.409, 4.413, 22.617], [3.821, 2.66, 20.237], [8.809, 9.549, 24.134], [1.22, 8.386, 23.371], [0.658, 6.13, 19.307], [3.647, 7.03, 16.304], [3.143, 8.626, 17.361], [8.406, 4.417, 20.454], [8.07, 7.65, 23.695], [10.051, 7.845, 19.19], [9.217, 2.698, 24.653], [6.408, 4.2, 19.996], [1.544, 2.774, 24.706], [1.645, 6.199, 24.585], [1.199, 0.782, 23.165], [4.669, 9.609, 21.098], [8.425, 7.871, 20.551], [4.751, 4.751, 17.991], [0.946, 6.021, 17.222], [10.306, 9.878, 22.572], [3.948, 7.818, 22.622], [2.013, 9.478, 20.936], [5.526, 2.885, 18.8], [6.232, 0.085, 24.911], [5.814, 6.13, 19.029], [7.377, 6.737, 22.019], [8.957, 3.812, 22.35], [7.473, 0.194, 16.89], [3.553, 7.946, 20.588], [10.436, 2.155, 19.15], [9.966, 0.296, 18.223], [7.981, 4.341, 24.019], [2.13, 4.614, 19.009], [6.512, 0.966, 22.607], [1.961, 6.233, 21.125], [7.011, 6.84, 14.83], [6.742, 2.78, 24.502], [9.373, 6.074, 24.031], [3.898, 0.968, 22.658], [4.1, 6.056, 24.543], [0.793, 9.525, 19.207], [2.774, 1.164, 24.304], [4.696, 7.895, 18.768], [8.786, 5.776, 16.585], [5.047, 6.411, 14.909], [3.488, 10.158, 18.663], [2.874, 5.148, 17.006], [5.602, 1.885, 13.446], [7.354, 3.081, 17.81], [8.919, 4.005, 17.062], [10.061, 0.821, 15.446], [1.514, 0.994, 19.519], [4.525, 9.749, 16.294], [8.671, 2.19, 20.149], [2.876, 3.368, 13.751], [6.961, 1.922, 16.334], [6.074, 9.436, 17.836], [7.955, 7.537, 11.138], [8.909, 9.97, 11.822], [8.652, 2.052, 13.914], [3.885, 0.974, 15.988], [7.463, 9.292, 19.372], [5.969, 1.122, 19.702], [5.403, 7.227, 10.767], [1.163, 8.937, 17.014], [0.734, 7.078, 14.491], [0.324, 7.421, 16.179], [9.225, 10.17, 16.661], [9.046, 8.276, 16.196], [4.258, 7.335, 13.16], [2.143, 7.714, 19.03], [8.188, 3.197, 15.504], [2.073, 6.803, 13.098]]}, "structure_after_r2SCAN": {"cell_angstrom": [10.5, 10.5, 30.0], "elements": "O O O Si O O O Si Si Si O O O O Si O O O O O O O O O O Si Si O O O Si Si O Si O O Si O O O Si Si Si O Si O O Si O O O O O O O O Si O Si O O Si Si O Si O Si Si O Si O O O Hf O O Hf O O Hf O O O Hf O O Hf Hf Hf O O Hf Hf O O O Hf Hf O O O O O O O Hf O Hf Hf Hf O O O O O O O Hf O O Hf O O Hf O Hf O O O Hf Hf O Hf O O O O O O O O Hf Hf O O In O In Ga O Ga O O O O In Ga In O O In Ga O O O O O Ga Ga O O O O In", "tags": "100111011010110110000010100110101110001000001010011100100010110000110111221221111112122221112211212222122111121212221111221121111111212112222121111111111111111111111111111111", "positions_angstrom": [[1.165, 0.056, 11.541], [8.244, 7.063, 5.089], [1.873, 1.411, 6.908], [2.102, 4.563, 10.746], [2.092, 4.874, 12.366], [2.225, 5.999, 10.022], [1.326, 9.439, 7.177], [6.898, 6.516, 10.608], [10.154, 2.831, 9.528], [7.905, 9.722, 8.384], [4.958, 3.621, 12.667], [9.821, 8.393, 6.367], [6.819, 5.217, 11.585], [10.255, 1.62, 12.903], [4.308, 3.884, 6.297], [1.221, 3.233, 14.809], [5.845, 3.267, 10.034], [9.495, 9.501, 8.714], [7.973, 9.884, 5.173], [5.726, 4.216, 5.574], [7.394, 2.097, 5.441], [3.8, 10.243, 7.402], [4.116, 1.843, 14.389], [7.485, 3.846, 7.49], [7.327, 5.961, 9.144], [7.238, 3.66, 5.877], [0.405, 1.994, 6.657], [0.977, 3.536, 10.188], [7.168, 2.612, 12.309], [1.698, 5.361, 7.644], [4.983, 8.389, 11.943], [2.68, 9.256, 8.025], [3.487, 3.842, 10.424], [2.217, 9.389, 11.132], [9.703, 1.574, 10.409], [7.784, 0.582, 7.503], [1.443, 4.853, 6.113], [3.001, 4.612, 5.603], [3.714, 5.159, 15.104], [8.394, 4.509, 5.099], [8.338, 4.94, 8.348], [3.43, 1.327, 7.297], [1.965, 6.646, 8.583], [0.536, 7.417, 8.64], [7.68, 9.191, 11.277], [4.382, 4.26, 7.901], [9.155, 4.112, 9.458], [0.031, 8.687, 7.77], [7.431, 8.528, 7.345], [2.345, 9.624, 9.539], [3.808, 9.464, 11.611], [6.349, 9.258, 12.252], [0.649, 3.451, 6.02], [0.347, 5.81, 5.31], [7.173, 9.758, 9.812], [4.195, 2.248, 6.21], [9.213, 5.822, 5.625], [9.158, 5.789, 7.252], [6.213, 3.716, 11.571], [9.852, 1.128, 5.777], [6.887, 7.75, 17.494], [0.932, 2.238, 16.05], [8.248, 0.815, 5.949], [3.086, 7.684, 7.964], [8.273, 8.459, 5.93], [10.147, 2.132, 8.052], [8.022, 7.379, 16.378], [4.42, 3.316, 9.241], [3.798, 1.894, 8.77], [10.152, 0.64, 11.661], [2.317, 1.624, 16.622], [1.649, 7.998, 11.63], [9.406, 1.485, 22.814], [5.483, 10.322, 23.515], [7.757, 9.724, 22.065], [4.209, 3.179, 24.713], [5.682, 6.642, 23.202], [5.315, 2.376, 17.066], [9.848, 8.349, 22.424], [2.661, 4.513, 21.064], [0.237, 3.162, 17.271], [10.088, 6.245, 21.12], [9.913, 4.693, 19.051], [3.102, 8.205, 24.459], [9.986, 10.419, 20.815], [1.314, 4.855, 23.02], [5.576, 3.109, 23.172], [8.036, 1.442, 24.351], [0.645, 6.851, 23.002], [6.974, 1.505, 14.721], [5.08, 6.742, 20.969], [7.844, 0.8, 20.826], [2.862, 4.858, 24.322], [3.663, 10.16, 24.908], [1.022, 3.351, 21.153], [7.933, 6.654, 19.685], [0.244, 3.053, 23.279], [3.618, 0.964, 20.569], [6.281, 8.591, 24.004], [7.131, 6.43, 24.7], [4.068, 4.762, 22.677], [6.596, 4.828, 22.796], [4.027, 3.07, 20.403], [8.996, 9.963, 24.313], [1.408, 8.8, 23.55], [0.848, 6.543, 19.48], [3.869, 7.377, 16.478], [3.341, 8.976, 17.536], [8.612, 4.827, 20.623], [8.257, 8.064, 23.874], [10.261, 8.262, 19.38], [9.405, 3.112, 24.832], [6.626, 4.586, 20.127], [1.731, 3.188, 24.885], [1.832, 6.614, 24.764], [1.386, 1.196, 23.344], [4.879, 10.007, 21.264], [8.629, 8.273, 20.733], [4.941, 5.128, 18.133], [1.132, 6.431, 17.387], [10.493, 10.292, 22.751], [4.136, 8.232, 22.801], [2.228, 9.885, 21.11], [5.725, 3.274, 18.957], [6.42, 0.499, 25.09], [6.008, 6.513, 19.191], [7.567, 7.151, 22.201], [9.144, 4.232, 22.529], [7.667, 0.539, 17.055], [3.753, 8.35, 20.771], [10.646, 2.572, 19.317], [10.18, 0.705, 18.387], [8.168, 4.756, 24.198], [2.318, 5.008, 19.173], [6.699, 1.381, 22.786], [2.144, 6.631, 21.298], [7.156, 7.184, 15.001], [6.93, 3.195, 24.681], [9.561, 6.488, 24.21], [4.086, 1.383, 22.837], [4.287, 6.47, 24.722], [1.005, 9.945, 19.387], [2.961, 1.578, 24.483], [4.898, 8.286, 18.944], [8.922, 6.104, 16.737], [5.188, 6.75, 15.024], [3.642, 10.532, 18.834], [3.047, 5.518, 17.16], [5.754, 2.151, 13.591], [7.554, 3.436, 17.941], [9.102, 4.342, 17.191], [10.247, 1.14, 15.634], [1.719, 1.421, 19.723], [4.713, 10.104, 16.482], [8.886, 2.591, 20.324], [3.01, 3.605, 13.872], [7.156, 2.262, 16.484], [6.279, 9.797, 18.023], [8.012, 7.6, 11.1], [8.962, 10.006, 11.815], [8.86, 2.273, 14.074], [4.066, 1.322, 16.198], [7.69, 9.705, 19.543], [6.159, 1.523, 19.883], [5.454, 7.32, 10.76], [1.364, 9.326, 17.17], [1.009, 7.496, 14.641], [0.535, 7.817, 16.317], [9.416, 10.504, 16.865], [9.237, 8.613, 16.36], [4.385, 7.487, 13.204], [2.345, 8.108, 19.209], [8.405, 3.499, 15.609], [2.204, 6.892, 13.209]]}, "run_times": ["melt and quench of 2 cells with the learned potential PET-MAD, 64 runs (174 atoms): 2,272 to 5,808 s each on 4 vCPUs (AMD EPYC, Intel Xeon).", "r²SCAN relaxation, 127 runs (174 atoms): 98 to 1,355 s each on 16 vCPUs (AMD EPYC, Intel Xeon).", "HSE06 single point, 4 runs (174 atoms): 565 to 763 s each on 16 vCPUs (AMD EPYC)."]}